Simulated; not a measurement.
{"formula": "Rb2PuHCl6", "space_group": "P-1", "property": "effective masses", "method": {"name": "r²SCAN+rVV10 without spin–orbit coupling or phonons, as the bare bands' conductivity masses, averaged over each edge's carriers at 300 K", "program": "The DFT code and BoltzTraP2 26.3.1"}, "notes": ["A carrier's mass is the harmonic mean over directions.", "The distance to the next band is the least at one k-point, among the states within 0.1 eV of the edge.", "A density-of-states mass is that of one band with both spins which would hold as many carriers.", "The moments are held in their order, which a real crystal may have lost at 300 K. Another order, even of nearly the same energy, can halve or double a heavy mass.", "Values are capped at 50 mₑ. A heavier mass is only rough, and the interpolation's noise can make it far too light.", "In reality an actinide's 5f bands are much changed by spin–orbit coupling and by correlation, which are left out, so the figures for any edge that is made of them are only a rough guide.", "Coordinates of k are in the reciprocal axes of the conventional cell.", "The remaining notes are on the crystal's structure and ground state.", "A partly filled 5f shell has several states in r²SCAN, and a calculation can end in one that is up to 0.1 eV per atom above the lowest, with another gap and another ranking of the magnetic orders.", "r²SCAN puts the filled 5f levels of plutonium too high and the empty ones too low, so the real gap may be much wider than r²SCAN's, as it was by 1.5 to 2 eV in our tests of three dioxides.", "With spin–orbit coupling a gap in r²SCAN+rVV10 is usually too narrow, so it needn't be nearer the real one than the gap without.", "r²SCAN+rVV10 can choose the wrong magnetic order, or give one to a crystal that really has none."], "caution": "Some of these results are doubtful; see the notes after them.", "structure": {"cell": {"a": 6.292, "b": 7.63, "c": 7.541, "alpha": 112.07, "beta": 101.42, "gamma": 110.36}, "sites": [["Rb", "2i", 0.4554, 0.2773, 0.6865], ["Pu", "1a", 0, 0, 0], ["H", "1g", 0, 0.5, 0.5], ["Cl", "2i", 0.1085, 0.37, 0.3705], ["Cl", "2i", 0.0833, 0.8332, 0.249], ["Cl", "2i", 0.4753, 0.2386, 0.1007]], "relaxed_in": "r²SCAN+rVV10", "starting_structure": "a calculated one from the Alexandria database"}, "values": {"electron_mass_mₑ": "over 50", "electron_masses_by_direction_mₑ": {"at 26° from [1−10]": 37, "at 13° from c": "over 50", "at 14° from the normal to the bc plane": "over 50"}, "electron_density_of_states_mass_mₑ": 17, "effective_density_of_conduction_states_at_300_K_per_cm3": 1.8e+21, "conduction_bottom_at": "zone-boundary point k = (0, 0.5, −0.5)", "distance_to_the_next_conduction_band_of_its_spin_eV": 0.01, "distance_to_the_conduction_bottom_of_the_other_spin_eV": 1.62, "hole_mass_mₑ": "over 50", "hole_masses_by_direction_mₑ": {"at 7° from [011]": "over 50", "at 5° from the normal to the bc plane": "over 50", "at 6° from [01−1]": "over 50"}, "hole_density_of_states_mass_mₑ": 25, "effective_density_of_valence_states_at_300_K_per_cm3": 3.1e+21, "valence_top_at": "zone-boundary point k = (0, 0.5, 0)", "distance_to_the_next_valence_band_of_its_spin_eV": 0.18, "distance_to_the_valence_top_of_the_other_spin_eV": 2.27}, "ground_state": {"method": "r²SCAN+rVV10", "program": "dft", "energy_above_hull_meV_per_atom": 92, "magnetic_order": "ferromagnetic", "kind_of_order_is_decided_in_this_method": false}, "notes_on_the_results": {"notes": ["Electrons, whose edge lies at the zone-boundary point k = (0, 0.5, −0.5): 36.8 mₑ at 26° from [1−10], 59 at 13° from c and 110 at 14° from the normal to the bc plane, with a harmonic mean of 56. Their density-of-states mass, that of one band with both spins which would hold as many carriers as all their valleys do, is 17.0 mₑ. At the edge's own wavevector, the next band of its spin lies 0.11 eV higher. Among the states within 0.1 eV of the edge, that vertical distance falls to about 0.01 eV. The other spin's edge lies about 1.62 eV higher.", "The valence band comes within 0.02 eV of its top at the zone-boundary point k = (0, 0.5, −0.5) too.", "Holes, whose edge lies at the zone-boundary point k = (0, 0.5, 0): 3500 mₑ at 7° from [011], 15000 at 5° from the normal to the bc plane and 24000 at 6° from [01−1], with a harmonic mean of 7600. Their band comes within 0.02 eV of that edge at the zone-boundary point k = (0, 0.5, −0.5), where the gap counts as direct. Their density-of-states mass, that of one band with both spins which would hold as many carriers as all their valleys do, is 25.0 mₑ. At the edge's own wavevector, the next band of its spin lies 0.23 eV lower. Among the states within 0.1 eV of the edge, that vertical distance falls to about 0.18 eV. The other spin's edge lies about 2.27 eV lower.", "HSE06 puts the conduction bottom at zone-boundary point k = (0, 0, 0.5), so the electrons' masses may differ from these.", "HSE06 puts the valence top at Γ, so the holes' masses may differ from these.", "The gap of these bands, 1.09 eV, is well under HSE06's, 3.65, so their edges may be other states than the real ones, or have other shapes.", "The remaining notes are on the crystal's structure and ground state.", "The ground state's moments on plutonium are the spins alone, without the orbital moments that spin–orbit coupling brings. The real moments on plutonium, and their order, may be quite different, or they may vanish.", "The magnetic order is undecided, since the lowest states are too close to rank with confidence."], "on_the_method": {"known_error": "We have no test on magnets or on bands as narrow as its electrons' and holes', whose masses depend strongly on the functional, and whose real carriers often hop as small polarons."}}, "run_times": {"this_property": ["r²SCAN+rVV10 single point with band energies, 5 runs (10 atoms, 150 k-points, spin-polarised): from 49 s (bands at 142 k-points) to 2.3 min (bands at 320 k-points) on 16 vCPUs, summing to 7.7 min.", "BoltzTraP2, band interpolation and Boltzmann transport (10 atoms, 5 bands, 208 irreducible k-points): 4 s on 4 vCPUs (AMD EPYC).", "Together these used 2.1 vCPU-hours."]}}